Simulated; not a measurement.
{"formula": "NaVO(PO4)", "space_group": "Pnma", "property": "dielectric response", "method": {"name": "r²SCAN+U (U = 1 eV on V) finite displacements for the vibrations and the Born charges, by forces and Berry phases, and HSE06 perturbation theory for the electronic permittivity, at 0 K, in its magnetic order", "program": "dft", "known_error": "In our tests of this method on magnetic insulators in which HSE06 gave a value, most of them with a U, the electronic permittivity was typically 5% from the measured one (12 crystals, whose mean errors reached 10%), and the static one typically 7% (15, many measured at room temperature, whose mean errors reached 21%)."}, "notes": ["Perturbation theory here doesn't take r²SCAN with spin, so the electronic permittivity is HSE06's, on the same structure.", "The indices and the reflectance, at normal incidence, hold well below the gap and above the vibrations, and the polarisability is by Clausius and Mossotti's relation. A single permittivity is a mean over directions, and the single index and the reflectance follow from the mean electronic permittivity. The principal indices are listed lowest first, and the birefringence is their spread.", "Tensors have x along a and y in the plane of a and b, and a Born tensor is that of the atom at its site's listed position, with a row for each direction of the field. An element's sites are numbered in the structure's order.", "The listed frequencies are harmonic, at Γ and transverse, with each degenerate set given once. Stability away from Γ wasn't calculated.", "The remaining notes are on the crystal's structure and ground state.", "r²SCAN+U can choose the wrong magnetic order, or give one to a crystal that really has none.", "A U can give moments to a compound with one d electron that really has none, as it does the metal SrVO₃, and VO₂, whose ions really pair."], "structure": {"cell": {"a": 7.404, "b": 6.387, "c": 7.692}, "sites": [["Na", "4a", 0, 0, 0], ["V", "4c", 0.1726, 0.25, 0.2871], ["P", "4c", 0.3773, 0.25, 0.8933], ["O", "4c", 0.057, 0.25, 0.5081], ["O", "4c", 0.2168, 0.25, 0.022], ["O", "4c", 0.3925, 0.25, 0.3233], ["O", "8d", 0.1343, 0.5576, 0.2726]], "relaxed_in": "r²SCAN+U (U = 1 eV on V)", "starting_structure": "a calculated one from the Materials Project"}, "values": {"static_permittivity": 8.63, "electronic_permittivity": 3.3, "ionic_permittivity": 5.33, "refractive_index": 1.82, "principal_refractive_indices": [1.729, 1.817, 1.899], "birefringence": 0.17, "reflectance_below_the_gap": 0.084, "electronic_polarisability_Å3_per_formula_unit": 9.42, "static_permittivity_tensor": [[10.2, 0, 0], [0, 9.31, 0], [0, 0, 6.35]], "electronic_permittivity_tensor": [[3.6, 0, 0], [0, 3.3, 0], [0, 0, 2.99]], "born_charges_e": [{"site": "Na", "mean": 1.11, "tensor": [[1.18, -0.17, -0.2], [0.02, 0.99, 0.08], [0.14, 0.08, 1.15]]}, {"site": "V", "mean": 4.5, "tensor": [[5.68, 0, -0.75], [0, 4.41, 0], [-0.69, 0, 3.41]]}, {"site": "P", "mean": 4.36, "tensor": [[4.03, 0, 0.14], [0, 4.87, 0], [0.15, 0, 4.19]]}, {"site": "O1", "mean": -1.99, "tensor": [[-2.48, 0, 1.47], [0, -1.12, 0], [1.18, 0, -2.36]]}, {"site": "O2", "mean": -1.89, "tensor": [[-2.03, 0, 1.07], [0, -1.14, 0], [0.77, 0, -2.51]]}, {"site": "O3", "mean": -1.96, "tensor": [[-4.13, 0, -0.08], [0, -0.94, 0], [0.43, 0, -0.81]]}, {"site": "O4", "mean": -2.06, "tensor": [[-1.12, 0.16, 0.05], [0.25, -3.53, -0.83], [0.01, -0.75, -1.53]]}], "infrared_active_frequencies_cm-1": [98, 133, 150, 159, 180, 185, 195, 217, 240, 244, 272, 291, 296, 300, 310, 313, 338, 340, 345, 369, 388, 401, 411, 425, 479, 502, 539, 602, 605, 612, 617, 801, 913, 973, 979, 985, 1014, 1021, 1111, 1134], "permittivity_that_each_adds": [0.07, 0.02, 0.28, 0.02, 0.3, 0.06, 0.01, 0.47, 0.09, 0.13, 0.02, 0.02, 0.0, 0.01, 0.02, 0.04, 0.1, 0.17, 0.71, 0.17, 0.01, 0.5, 0.18, 0.49, 0.04, 0.06, 0.0, 0.02, 0.04, 0.0, 0.0, 0.51, 0.01, 0.36, 0.08, 0.16, 0.02, 0.07, 0.06, 0.01], "other_optical_frequencies_cm-1": [52, 99, 120, 143, 161, 163, 170, 182, 184, 199, 209, 216, 236, 252, 258, 258, 268, 274, 289, 300, 301, 324, 350, 354, 356, 363, 377, 380, 386, 393, 405, 431, 433, 470, 481, 531, 555, 558, 601, 613, 614, 629, 805, 918, 972, 973, 983, 987, 1000, 1003, 1017, 1028, 1091], "highest_polar_longitudinal_frequency_cm-1": 1179}, "ground_state": {"method": "r²SCAN+U", "program": "dft", "energy_above_hull_meV_per_atom": 32, "magnetic_order": "antiferromagnetic"}, "notes_on_the_results": {"notes": ["Of the 5.33 that the ions add to the mean permittivity, 0.71 comes from the vibration at 345 cm⁻¹ (kinetic energy 60% O, 29% V and 11% Na), 0.51 from that at 801 cm⁻¹ (81% O and 17% V) and 0.50 from that at 401 cm⁻¹ (63% O, 25% Na and 11% V). The lowest vibration that adds 0.1 or more is at 150 cm⁻¹ (34% O, 33% Na and 27% V), and adds 0.28. The polar vibrations' mean frequency, weighted by what each adds and taken over inverse squares, is 301 cm⁻¹. That leaves out those under 150 cm⁻¹, which together add only 0.10.", "The lowest optical vibration's kinetic energy is 45% O, 37% Na and 17% V, and the highest one's 64% O and 35% P.", "The structure's symmetry forbids piezoelectricity.", "For comparison, the crystal was relaxed again and calculated wholly in PBEsol, with a U of 2.4 eV on V. Its volume there is 0.1% larger. Its gap on the k-mesh is then 1.64 eV. That gives a mean electronic permittivity of 3.87 and a static one of 9.80, with the lowest vibration at 52 cm⁻¹. That relaxation, and any run in PBEsol with phonons or Berry phases, count in this record's times, but not in its values.", "The remaining notes are on the crystal's structure and ground state.", "The crystal lies 32 meV per atom above another structure of this formula, a measured one (COD 8104522) in space group P2_1/c."]}, "run_times": {"this_property": ["r²SCAN+U finite-difference Γ-point phonons with their ground state (32 atoms, 48 k-points, spin-polarised): 33 min on 16 vCPUs (Intel Xeon).", "r²SCAN+U single point with Berry-phase polarisation, 30 runs (32 atoms, 80 k-points, spin-polarised): 37 s to 2.9 min each on 16 vCPUs (Intel Xeon), summing to 33 min.", "HSE06 single point (32 atoms, 3×3×3 k-mesh, spin-polarised): 6.6 min on 16 vCPUs (Intel Xeon).", "HSE06 DFPT permittivity and Born charges with their ground state (32 atoms, 3×3×3 k-mesh, further k-points of its own for the field's response, spin-polarised): 17 min on 32 vCPUs (Intel Xeon).", "PBEsol+U single point, 2 runs (32 atoms, 36 k-points, spin-polarised): 37 to 60 s each on 4 vCPUs (Intel Xeon).", "PBEsol+U single point (32 atoms, 120 k-points, spin-polarised): 46 s on 16 vCPUs (Intel Xeon).", "PBEsol+U search for the lowest filling of the orbitals (32 atoms, 8 k-points, spin-polarised, light settings): 27 s on 4 vCPUs (Intel Xeon).", "PBEsol+U relaxation (32 atoms, 36 k-points, spin-polarised, 7 steps): 25 s on 16 vCPUs (Intel Xeon).", "PBEsol+U single point with band energies, 3 runs (32 atoms, 120 k-points, spin-polarised): from 20 s (bands at 13 k-points) to 55 s (bands at 56 k-points) on 16 vCPUs, summing to 96 s.", "PBEsol+U DFPT Γ-point phonons, permittivity and Born charges with their ground state (32 atoms, 48 k-points, further k-points of its own for the field's response, spin-polarised): 3.7 min on 16 vCPUs (AMD EPYC).", "Together these used 30 vCPU-hours."]}}